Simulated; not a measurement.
{"formula": "Sc2(TeO3)3", "space_group": "P2_1/c", "property": "large polarons", "method": {"name": "r²SCAN, by Fröhlich's model and Feynman's solution of it, from the band masses, the Born charges and the vibrations at Γ", "program": "dft", "known_error": "In our tests on six simple semiconductors and halides, the electrons' coupling lay within 20% of the value that follows from measurements in five (listed by Devreese, arXiv:cond-mat/0004497) and was half of it in CuCl (whose measured phonon we took from memory), and holes, edges of d or f bands and compounds of Pb, Bi or Po weren't tested."}, "notes": ["Spin–orbit coupling is left out. Where an edge is made of the levels of Te, other than s levels, it can change that carrier's mass severalfold, and the other values change with the mass.", "Masses are in electron masses, at the polar phonons' energy from each band edge, and α is the Fröhlich coupling. The model leaves out short-range forces, which can trap a carrier whatever its α.", "Here k is in the reciprocal vectors of the cell that is given.", "The remaining notes are on the crystal's structure and ground state.", "A real form can lie above another if it is made at high pressure or temperature. DFT can also misrank two forms, as r²SCAN puts rutile above anatase, and hcp Co above bcc.", "The gap in r²SCAN is typically 20 to 30% too narrow, by our tests."], "caution": "Some of these results are doubtful; see the notes after them.", "structure": {"cell": {"a": 5.26, "b": 24.391, "c": 7.402, "beta": 116.52}, "sites": [["Sc", "4e", 0.1213, 0.16, 0.129], ["Sc", "4e", 0.1653, 0.0291, 0.3644], ["Te", "4e", 0.2213, 0.6164, 0.0203], ["Te", "4e", 0.445, 0.5643, 0.6025], ["Te", "4e", 0.5088, 0.2235, 0.8394], ["O", "4e", 0.0405, 0.5468, 0.9462], ["O", "4e", 0.0578, 0.6191, 0.1988], ["O", "4e", 0.1424, 0.7257, 0.4305], ["O", "4e", 0.1858, 0.6159, 0.6119], ["O", "4e", 0.1892, 0.5166, 0.4082], ["O", "4e", 0.3054, 0.184, 0.9485], ["O", "4e", 0.4163, 0.0908, 0.2914], ["O", "4e", 0.4207, 0.2034, 0.3704], ["O", "4e", 0.4651, 0.5278, 0.8363]], "relaxed_in": "r²SCAN", "starting_structure": "a measured one from the Crystallography Open Database"}, "values": {"electron_frohlich_coupling": 6.89, "electron_polaron_binding_meV": null, "electron_polaron_mass_m_e": null, "hole_frohlich_coupling": null, "hole_polaron_binding_meV": null, "hole_polaron_mass_m_e": null, "mean_longitudinal_polar_phonon_meV": 56}, "ground_state": {"method": "r²SCAN", "program": "dft", "energy_above_hull_meV_per_atom": 7, "magnetic_order": "none"}, "notes_on_the_results": {"notes": ["ε∞ is 4.04 and ε₀ is 13.4, and 1/ε∞ − 1/ε₀, as a mean over directions, is 0.172. The longitudinal polar modes that screen most lie between 19 and 102 meV. One mean stands for them only roughly.", "Electrons, at the zone-boundary point k = (0.5, 0, −0.5): the conductivity mass is 4.2, and α uses ⟨√m⟩² = 5.6, over 2 bands. Summed over the polar modes, α is 6.89, and with a mean phonon of 55 meV the length √(ħ/2mω) is 3.5 Å. The polaron is bound by 437 meV, and its mass is 560. With the band's anisotropy, the coupling is taken to add to the polaron's mass as α = 10.32 would in a round band. The bands' mixing, which is left out, would make the polaron heavier. By direction and band, the masses run from about 1.9 to 190 or more, so one mass stands for them only roughly. The polaron's binding and mass count as no value, since so strongly coupled a carrier may well trap itself and hop, which a large polaron's model doesn't describe. Another valley at a point near k = (0.5, 0, 0), 0.07 eV further from the gap, is left out.", "Holes, at the zone-boundary point k = (0.5, 0, 0): the conductivity mass is 0.94, and α uses ⟨√m⟩² = 13. Summed over the polar modes, α is 10.27, and with a mean phonon of 56 meV the length √(ħ/2mω) is 2.3 Å. The polaron is bound by 787 meV, and its mass is 9.7. With the band's anisotropy, the coupling is taken to add to the polaron's mass as α = 6.57 would in a round band. By direction and band, the masses run from about 3.8 to 67 or more, so one mass stands for them only roughly. The polaron's binding and mass are unsure, since so strongly coupled a carrier may well trap itself and hop, which a large polaron's model doesn't describe. None of these numbers for the holes counts as a value, since in some directions their band turns back short of the energy at which its mass is fitted, which can make the conductivity mass several times too light, and since in r²SCAN another valley at a point near k = (0.26, 0, 0.22), or a flat stretch of the band, lies within 0.05 eV of their edge, and the model leaves that out.", "The lowest vibration at Γ, at 13 cm⁻¹, is too near zero to tell whether the crystal would distort.", "The remaining notes are on the crystal's structure and ground state.", "The crystal lies 7 meV per atom above another structure of this formula, one built by analogy with a form of In₂Te₃O₉, in space group Pnma."]}, "run_times": {"this_property": ["r²SCAN DFPT Γ-point phonons, permittivity and Born charges with their ground state (56 atoms, 15 k-points, further k-points of its own for the field's response): 6.8 min on 16 vCPUs (Intel Xeon 6975P-C).", "r²SCAN single point with band energies, 6 runs (56 atoms, 15 k-points): from 10 s (bands at 1 k-point) to 97 s (bands at 105 k-points) on 16 vCPUs, summing to 3.8 min.", "Together these used 2.8 vCPU-hours."]}}